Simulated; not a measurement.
{"formula": "MgCd2NpO6", "space_group": "P2_1/c", "property": "band gap", "method": {"name": "HSE06, without phonons or spin–orbit coupling", "program": "dft", "known_error": "We have no test on such magnets, and in our tests on four magnetic dioxides of actinides HSE06 missed the measured gap by 0.3 eV on average."}, "notes": ["The least direct gap is taken within one spin.", "Spin–orbit coupling, which is left out, splits a partly filled f shell, and may change this gap markedly.", "Coordinates of k are in the reciprocal axes of the conventional cell.", "The remaining notes are on the crystal's structure and ground state.", "A partly filled 5f shell has several states in r²SCAN, and a calculation can end in one that is up to 0.1 eV per atom above the lowest, with another gap and another ranking of the magnetic orders.", "The ground state's moments on neptunium are the spins alone, without the orbital moments that spin–orbit coupling brings. The real moments on neptunium, and their order, may be quite different, or they may vanish.", "r²SCAN puts the filled 5f levels of neptunium too high and the empty ones too low, so the real gap may be much wider than r²SCAN's, as it was by 1.5 to 2 eV in our tests of three dioxides.", "r²SCAN can choose the wrong magnetic order, or give one to a crystal that really has none."], "caution": "The crystal's structure or ground state is in some doubt; see the notes after the results.", "structure": {"cell": {"a": 5.459, "b": 5.642, "c": 9.679, "beta": 124.32}, "sites": [["Mg", "2a", 0, 0, 0], ["Cd", "4e", 0.2603, 0.0497, 0.7498], ["Np", "2d", 0.5, 0, 0.5], ["O", "4e", 0.1386, 0.0532, 0.2503], ["O", "4e", 0.2501, 0.6923, 0.0579], ["O", "4e", 0.3758, 0.1961, 0.0619]], "relaxed_in": "r²SCAN", "starting_structure": "a calculated one from the Alexandria database"}, "values": {"band_gap_eV": 3.62, "gap_type": "indirect", "valence_top_at": "zone-boundary point k = (0.5, 0, 0)", "conduction_bottom_at": "Γ", "least_direct_gap_eV": 3.72, "least_direct_gap_at": "zone-boundary point k = (0.5, 0, 0)", "band_gap_with_spin_orbit_eV": null}, "ground_state": {"method": "r²SCAN", "program": "dft", "energy_above_hull_meV_per_atom": 0, "band_gap_eV": 2.15, "band_gap_with_spin_orbit_eV": 1.87, "magnetic_order": "ferromagnetic", "kind_of_order_is_decided_in_this_method": false}, "notes_on_the_results": {"notes": ["Both edges belong to the majority spin.", "HSE06 with spin–orbit coupling isn't set up here for magnets. The change that the coupling makes in r²SCAN would leave a gap of 3.34 eV, but what it does to this partly filled shell there needn't hold in HSE06.", "The remaining notes are on the crystal's structure and ground state.", "The magnetic order is undecided, since the lowest states are too close to rank with confidence."]}, "run_times": {"this_property": ["HSE06 single point with band energies, 2 runs (20 atoms, 36 k-points, bands at 7 k-points, spin-polarised): 4.7 to 6.4 min each on 16 vCPUs (Intel Xeon).", "PBEsol+U single point, 2 runs (20 atoms, 12 k-points, spin-polarised): 20 s each on 4 vCPUs (Intel Xeon).", "PBEsol+U search for the lowest filling of the orbitals (20 atoms, 12 k-points, spin-polarised, light settings): 4.0 min on 4 vCPUs (Intel Xeon).", "Together these used 3.3 vCPU-hours."]}}